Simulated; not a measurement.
{"formula": "La6SiP2Te3", "space_group": "C2/m", "property": "optical response and colour of a metal", "method": {"name": "r²SCAN+rVV10", "program": "dft", "known_error": "In our tests on 21 metals, its reflectance near 633 nm missed the measured one by 4 percentage points in the median, but by 19 to 28 in copper, TiN and AuAl₂, and in an earlier test by 38 in VN."}, "notes": ["The spectrum is that of independent particles, without local fields or spin–orbit coupling. The free electrons' damping isn't calculated, but taken as 0.1 eV. The transitions between bands are smeared by 0.1 eV, and their lifetimes, which would smooth peaks and dips, are left out.", "A reflectance is a flat surface's at normal incidence, and the colour is that of its mirror reflection in daylight. They and ε are means over polarisations. The film is free-standing and has that mean ε, and the sunlight is AM1.5G. The sphere is far smaller than the wavelength, and a value for a range is a mean over photon energy. The dip is the lowest clear local minimum from 390 to 750 nm, and its place is only rough.", "r²SCAN+rVV10 misplaces the f levels of La, so the transitions from or to them are unreliable.", "The lowest plasmon is taken as the first energy at which ε₁ rises through zero with an ε₂ under 2, or under 5 if that zero is sharp. The strongest peak of energy loss can lie far higher. Over 8 eV ε₁ often grazes zero, so the plasmon can be many eV wide, and another zero could have counted. Its energy hasn't been tested against measurement."], "values": {"unscreened_plasma_energy_of_free_electrons_eV": 3.23, "least_unscreened_plasma_energy_over_polarisations_eV": 2.74, "polarisation_of_plasmon_and_onset": "in the direction in which the crystal conducts best", "lowest_plasmon_eV": 14.25, "interband_onset_eV": null, "reflectance_percent": {"450 nm": 32, "550 nm": 28, "633 nm": 23, "650 nm": 23}, "permittivity_at_633_nm": {"ε1": 6.5, "ε2": 3.8}, "dip_in_reflectance": {"wavelength_nm": 670, "reflectance_percent": 23}, "interband_ε2": {"0.5 eV": 1.7, "0.75 eV": 1.6, "1 eV": 3.9, "1.25 eV": 5.3, "1.5 eV": 5.5, "2 eV": 3.7, "3 eV": 7.6, "5 eV": 8.4}, "colour_CIELAB": {"L*": 60, "a*": -5, "b*": -6, "C*": 8}, "sunlight_absorbed_by_an_opaque_piece_percent": 68, "daylight_through_a_10_nm_film_percent": 56, "width_of_hyperbolic_range_eV": 0.0, "absorption_of_a_small_sphere_in_water_um2_per_um3": {"400 to 700 nm": 10, "700 to 1350 nm": 9.8}, "mean_interband_ε2_from_800_to_2500_nm": 3.7}, "structure": {"cell": {"a": 19.54, "b": 4.397, "c": 9, "beta": 105.17}, "sites": [["La", "4i", 0.1604, 0, 0.1008], ["La", "4i", 0.1736, 0, 0.5656], ["La", "4i", 0.4934, 0, 0.7646], ["Si", "2a", 0, 0, 0], ["P", "4i", 0.3321, 0, 0.6644], ["Te", "2c", 0, 0, 0.5], ["Te", "4i", 0.3331, 0, 0.1678]], "relaxed_in": "r²SCAN+rVV10", "starting_structure": "a calculated one from the Alexandria database"}, "ground_state": {"method": "r²SCAN+rVV10", "program": "dft", "energy_above_hull_meV_per_atom": 2, "magnetic_order": "none"}, "notes_on_the_results": {"notes": ["The free electrons' plasma energy is 3.23 eV (3.5 along b, 3.4 at 48° from a and 2.7 at 33° from c). The plasmon is given for light polarised in the direction in which the crystal conducts best. That polarisation's ε₁ first rises through zero at 1.01 eV, but with an ε₂ of 4.4 that is too damped to count as a plasmon. With such a loss a zero counts only if its width is under a fifth of its energy, and this one's width is 0.39 eV. The lowest zero that is sharp, or has little loss, is the plasmon at 14.25 eV.", "Up to 8 eV, the mean ε₂ of the transitions between bands has local peaks of 5.6 at 1.4 eV and 10 at 4.2 eV. For light polarised in the direction in which the crystal conducts best, the ε₂ of the transitions between bands is already over 1 at 0.3 eV, the lowest energy that is looked at, so no onset is given. A clear window, in which it stays under 1 just above the plasmon, is looked for only where the plasmon lies under 5 eV.", "At 633 nm, depending on the polarisation, the reflectance runs from 21 to 26%, a contrast of 6 points by the unrounded values.", "Between 0.5 and 5 eV, a small sphere of it in water absorbs with its most prominent peak at 0.91 eV, where its cross-section for each volume is 19 μm² per μm³ and ε is −3.5 + 3.2i for the polarisation that absorbs most. By 5 eV that cross-section has risen further, to 45. The sphere's plasmon needs ε₁ near −3.5 and a small ε₂.", "From 0.72 eV to 1.01 eV, ε₁ is negative for one polarisation and positive for another, and that is the widest of several such stretches. But to count as hyperbolic it has to be larger in size than ε₂ in both, and no such range is 0.05 eV wide. Within that stretch it comes nearest at 0.80 eV, where ε is −8.1 + 3.7i at 47° from a and 4.6 + 5.0i at 32° from c."]}, "run_times": {"this_property": ["r²SCAN+rVV10 single point with independent-particle optics (12 atoms, 160 k-points, 80-point k-mesh for the optics, 238 bands, k·p interpolation between the k-points): 1.8 min on 16 vCPUs (AMD EPYC)."]}}